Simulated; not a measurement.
{"formula": "Sr2La3Sn4", "space_group": "P2_1/c", "property": "relaxed structure and formation energy", "method": {"name": "r²SCAN", "program": "dft", "known_error": "On alloys and other crystals with few anions or none in our tests, it missed measured formation enthalpies by 0.05 eV per atom and volumes by 1.5% on average. Its competing phases and elements may have used any of our builds. Put on one zero, their energies agreed within 0.13 meV per atom in nine of ten, but about one magnetic run in fifty ended in another state."}, "notes": ["A learned potential took the relaxation's first steps, and DFT finished it. No distortion of lower symmetry was looked for, except any that an order of spins or orbitals brings, so the crystal may be unstable against one.", "The values with spin–orbit coupling rest on a further run, with no atom moved and the spins started along c. All the others leave it out.", "The hull is built from a list of measured and predicted phases of these elements, in the same method. Most of those were relaxed by a learned potential and then loosely by DFT, which in a few left the potential's cell as it was.", "The states at the Fermi level are averaged over about 0.1 eV.", "A label such as La1 counts that element's sites, in the structure's order.", "Our list of phases has no other structure of this formula, so none was compared.", "r²SCAN puts grey tin, the reference for Sn, about 0.1 eV per atom too far below white tin, the metal (against the real difference in Mehl et al., arXiv:2010.07168). So a metal's formation energy can be about 0.1 eV too high for each Sn atom, as our fit to measured intermetallics also finds, with a wide scatter. That changes its energy above the hull only where elemental Sn is a competing phase.", "r²SCAN can give a metal moments that are too large, or that the real one lacks, and can choose the wrong order."], "caution": "Some of these results are doubtful; see the notes after them.", "values": {"formation_energy_eV_per_atom": -0.871, "energy_above_hull_meV_per_atom": 0, "cohesive_energy_eV_per_atom": 4.03, "band_gap_eV": 0.0, "states_at_fermi_level_per_eV_per_atom": 0.34, "unenhanced_sommerfeld_coefficient_mJ_per_K2_per_mol_of_atoms": 0.81, "density_g_per_cm3": 5.64, "volume_Å3_per_atom": 34.87, "magnetic_order": "ferromagnetic", "kind_of_order_is_decided_in_this_method": false, "net_moment_μB_per_formula_unit": 0.94, "formation_energy_with_spin_orbit_eV_per_atom": -0.874, "band_gap_with_spin_orbit_eV": 0.0, "states_at_fermi_level_with_spin_orbit_per_eV_per_atom": 0.35, "dimensions_of_bonding": 3, "is_polar": false, "nearest_neighbours_Å": {"Sn–Sn": 3.03, "La–Sn": 3.23, "Sr–Sn": 3.5}, "neighbours": {"Sr": "7 Sn at 3.50 to 4.10 Å and 4 La at 4.04 to 4.26 Å", "La1": "6 Sn (2 at 3.34, 2 at 3.49 and 2 at 3.52 Å), 4 La (2 at 3.82 and 2 at 3.89 Å) and 4 Sr (2 at 4.04 and 2 at 4.14 Å)", "La2": "6 Sn at 3.23 to 3.39 Å, 2 La at 3.82 and 3.89 Å and 2 Sr at 4.25 and 4.26 Å", "Sn1": "1 Sn at 3.03 Å, 5 La at 3.29 to 3.52 Å and 3 Sr (1 at 3.56, 1 at 3.59 and 1 at 3.71 Å)", "Sn2": "1 Sn at 3.03 Å, 4 La at 3.23 to 3.49 Å and 4 Sr (3 at 3.50 to 3.62 and 1 at 4.10 Å)"}, "lowest_mixture_of_other_formulas": [{"formula": "La4Sn3", "space_group": "I-43d", "share_of_atoms": 0.583, "formation_energy_eV_per_atom": -0.931, "structure_is_by_analogy": true}, {"formula": "SrSn", "space_group": "Cmcm", "share_of_atoms": 0.333, "formation_energy_eV_per_atom": -0.795, "structure_is_from": "the Materials Project"}, {"formula": "Sr2Sn", "space_group": "Pnma", "share_of_atoms": 0.083, "formation_energy_eV_per_atom": -0.753, "structure_is_from": "the Materials Project"}], "energy_above_that_mixture_meV_per_atom": 0}, "structure": {"cell": {"a": 8.724, "b": 8.854, "c": 8.475, "beta": 106.5}, "sites": [["Sr", "4e", 0.3038, 0.1822, 0.4241], ["La", "2a", 0, 0, 0], ["La", "4e", 0.2561, 0.6723, 0.2473], ["Sn", "4e", -0.0007, 0.1213, 0.6263], ["Sn", "4e", 0.4155, 0.5348, 0.6291]], "relaxed_in": "r²SCAN", "before_relaxation": {"source": "a guess, made by putting other elements into another crystal's structure, and relaxing or resizing it with learned potentials", "space_group": "P2_1/c", "cell": {"a": 8.77, "b": 8.802, "c": 8.465, "beta": 107.02}, "sites": [["Sr", "4e", 0.3082, 0.1806, 0.4271], ["La", "2a", 0, 0, 0], ["La", "4e", 0.258, 0.6719, 0.248], ["Sn", "4e", 0.0014, 0.1219, 0.6267], ["Sn", "4e", 0.4151, 0.5336, 0.6293]]}}, "notes_on_the_results": {"notes": ["The formation energy is relative to fcc Sr (ferromagnetic in r²SCAN, unlike the real metal; the moments lower that metal by about 8 meV per Sr atom), double hcp La and grey Sn.", "The relaxed crystal is itself among the listed phases, one built by analogy with a form of La₃Ac₂Sn₄.", "The magnetic order is undecided, since the lowest states are too close to rank with confidence."]}, "run_times": {"relaxation_and_ground_state": ["The learned potential PET-MAD, first guess at the structure, which DFT may not use (18 atoms): 11 s on 4 vCPUs (Intel Xeon).", "r²SCAN single point (18 atoms, 16 k-points, spin-polarised): 59 s on 4 vCPUs (Intel Xeon).", "r²SCAN single point, 14 runs: from 10 s (18 atoms, 48 k-points, light settings) to 1.7 min (36 atoms, 72 k-points, spin-polarised) on 16 vCPUs, summing to 9.9 min.", "r²SCAN relaxation (18 atoms, 72 k-points, spin-polarised, 5 steps): 65 s on 16 vCPUs (AMD EPYC).", "r²SCAN single point with band energies, 2 runs (18 atoms, 144 k-points, spin-polarised): 73 s (bands at 25 k-points) and 1.8 min (bands at 106 k-points) on 16 vCPUs (AMD EPYC).", "r²SCAN single point with density of states (18 atoms, 36 k-points, 288-point k-mesh for the density of states, spin-polarised): 50 s on 16 vCPUs (AMD EPYC).", "r²SCAN+SOC single point with density of states (18 atoms, 36 k-points, 288-point k-mesh for the density of states): 3.5 min on 16 vCPUs (AMD EPYC).", "Together these used 5.0 vCPU-hours."]}}